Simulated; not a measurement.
{"formula": "ScZr3Pt2", "space_group": "Pmc2_1", "property": "orbital make-up of the electronic states", "method": {"name": "r²SCAN, with Löwdin's projections of the states", "program": "our DFT code", "known_error": "In our tests on 61 crystals, our DFT code and VASP agreed within 0.05 eV on a centre and 1 point on a share nine times in ten, but another choice of orbitals often changes a share by 10 to 60% of itself, and typically moves a centre by 0.1 eV, or by 0.3 for an early metal's d and 0.7 for a metal's p."}, "notes": ["Our DFT code projects the states on free atoms' orbitals, made orthogonal by Löwdin's method, and our own script averages over energy, so counts and shares are approximate.", "A shell's centre is the mean energy of the middle 80% of its filled states, over all its element's atoms, and its marks are the means around their 10% and 90% points. Its count includes its share of the bonds, so a formally empty shell has one too.", "Energies are from the Fermi level, and states are counted down to −12 eV, or −17 for Sc 3d and Zr 4d. A shell may have gaps between its marks, so its centre is a mean and needn't be a level. Weight in a distant band can pull a mark far out, and the centre too.", "Densities of states are of both spins, and are converged to about 5%, except beside narrow peaks and in dips. Those at the Fermi level are averaged over about 0.1 eV, so beside a steep edge they take in its tail.", "The rest of the states lies in shells that aren't named, such as most elements' outer s, or in no orbital, as between the atoms. Most metals' empty p shells aren't projected on, so their neighbours' counts and shares take in part of that weight.", "The d shell of Sc is wide enough to take in part of the neighbours' states, so its weight in the filled states and at the Fermi level can be too high.", "These states are calculated without spin–orbit coupling, which would split Pt 5d."], "values": {"filled_shells": {"Sc 3d": {"electrons_per_atom": 1.7, "centre_eV": -1.83, "lower_mark_eV": -4.6, "upper_mark_eV": -0.3}, "Zr 4d": {"electrons_per_atom": 3.1, "centre_eV": -2.24, "lower_mark_eV": -4.8, "upper_mark_eV": -0.4}, "Pt 5d": {"electrons_per_atom": 8.8, "centre_eV": -4.21, "lower_mark_eV": -4.8, "upper_mark_eV": -3.4}}, "states_at_the_fermi_level_per_eV_per_atom": 0.48, "mean_states_per_eV_per_atom_in_ranges_from_the_fermi_level": {"−1.5 to 0 eV": 0.82, "−0.3 to 0 eV": 0.71, "0 to 0.3 eV": 0.37, "0 to 1.5 eV": 1.12}, "shares_at_the_fermi_level_percent": {"Zr 4d": 55, "Sc 3d": 16, "Pt 5d": 8, "the rest": 20}, "states_at_the_fermi_level_per_eV_per_atom_of_its_element": {"Sc 3d": 0.47, "Zr 4d": 0.53, "Pt 5d": 0.12}}, "structure": {"cell": {"a": 4.6, "b": 8.173, "c": 6.631}, "sites": [["Sc", "2a", 0, 0.0684, 0], ["Zr", "2a", 0, 0.334, 0.3536], ["Zr", "2b", 0.5, 0.1625, 0.67], ["Zr", "2b", 0.5, 0.4263, 0.0179], ["Pt", "2a", 0, 0.3382, 0.7579], ["Pt", "2b", 0.5, 0.1614, 0.2653]], "relaxed_in": "r²SCAN", "starting_structure": "a calculated one from the Alexandria database"}, "ground_state": {"method": "r²SCAN", "program": "our DFT code", "energy_above_hull_meV_per_atom": 0, "magnetic_order": "none"}, "notes_on_the_results": {"notes": ["Within 1.5 eV of the Fermi level the density of states, per eV and atom and averaged over about 0.1 eV, is highest (1.80) at +1.05 eV. It stays above half of that from +0.43 to +1.48 eV. Within 1.5 eV of the Fermi level it is lowest (0.36) at +0.20 eV."]}, "run_times": {"this_property": ["Our DFT code, r²SCAN single point with density of states (12 atoms, 240 k-points, 1,120-point k-mesh for the density of states): 75 s on 16 vCPUs (AMD EPYC)."]}}